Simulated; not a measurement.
{"material": "amorphous SiO₂/largely crystalline HfO₂ with an oxide layer of 75% Ta and 25% Sc", "family": "dipole layers between amorphous silica and largely crystalline hafnia", "design": {"dopant": "Sc", "codopant": "Ta", "share": 75}, "added_cations_1e14_per_cm2": {"Sc": 1.81, "Ta": 5.44}, "method": "Learned potentials made this structure. NEP89 quenched the two films, and PET-MAD relaxed them, and then, with every mass set to 25 u, melted the middle of the stack at 5000 K, held it at 3200 K for 4.5 ps, cooled it to 1400 K in 9 ps and then to 100 K, and relaxed it. r²SCAN at 500 eV (PAW, Γ point, dipole correction) then relaxed it for up to 12 steps, towards 0.12 eV/Å. Atoms tagged 0 stayed where the potentials put them, and those tagged 2 moved as one body. The undoped stacks' and crystalline oxides' values were calculated beforehand in the DFT code, with the same PAW files. A threshold shift is the vacuum step of a blank, which is the same stack with a layer of HfO₂, less this stack's.", "check_against_measurements": "This method missed its check: for six elements, differences between mean shifts were 0.32 V off, where 0.25 was allowed and predicting no change gives 0.44. That supports a large change's direction, and not its size. The other quantities are unchecked. Measured with Sc alone, in other stacks: −0.05 V for a whole film of its oxide, with fixed charge taken out (Adachi et al., ECS Transactions 11(4), 157, 2007).", "limits": "There is no silicon channel, gate metal or fixed charge, and the layer was put at the interface by hand. The potentials have no explicit long-range electrostatics. PET-MAD's energies favour large dipoles more than r²SCAN's do, so it probably exaggerates differences between layers. The slab's free faces can set its gap. The melt's height is fixed by an assumed volume for each oxide, which the added thickness mostly repeats.", "note": "This is one small glass. Its step scatters from glass to glass by 0.6 to 1.2 V, depending on the layer, so only the mean of many is a prediction. A state's shares are as the DFT code divides it among the atoms, and another division would give other shares.", "zero_of_the_shifts": "The blank only adds HfO₂ to HfO₂, which should shift nothing, yet its vacuum step lies 0.26 ± 0.05 V from that of the stack with no layer, for an unknown cause. So the zero of these shifts is unsure by about that much, and those from the blank were mostly more negative than the measured ones. This layer's mean shift is negative from the blank and positive from the stack with no layer, so the calculation doesn't show which way it moves a threshold.", "threshold_shift_of_all_cells_V": {"mean": -0.075, "standard_error": 0.071, "cells": 124, "mean_from_the_stack_with_no_layer": 0.193}, "r2SCAN": {"vacuum_step_hafnia_less_silica_eV": -2.186, "slab_gap_eV": 3.479, "highest_filled_state_shares": {"O": 0.96, "Si": 0.04, "Hf": 0.0, "Ta": 0.0, "Sc": 0.0}, "lowest_empty_state_shares": {"O": 0.39, "Si": 0.0, "Hf": 0.13, "Ta": 0.43, "Sc": 0.05}, "threshold_shift_V": 0.79, "largest_force_left_eV_per_angstrom": 0.114, "dopants": {"Sc": {"effective_coordination_number": 4.28, "oxygen_bond_angstrom": 2.044, "share_of_its_oxygens_on_Si": 0.1, "share_of_its_oxygens_on_Hf": 0.4}, "Ta": {"effective_coordination_number": 4.72, "oxygen_bond_angstrom": 1.927, "share_of_its_oxygens_on_Si": 0.21, "share_of_its_oxygens_on_Hf": 0.42}}, "Si_O_Si_bridges": 44, "oxygens_on_one_Si": 8, "O_O_bonds": 0}, "structure_from_the_learned_potentials": {"cell_angstrom": [10.5, 10.5, 29.0], "elements": "O O Si O Si O O O O O Si Si O O O O O O O Si O O Si O O O O O Si O O O O Si O Si O Si O O Si O O O Si O O O Si O Si Si Si Si Si O O O O O O O O O Si Si Si Si O Si O Si O O O Hf O O O O O O O Hf Hf O O O O O Hf Hf O O O O O O Hf Hf O O Hf O Hf O O Hf Hf O Hf Hf O O Hf O Hf O O Hf O O O O O O Hf O Hf O O Hf O O O Hf O Hf Hf O O Hf Hf O O O O O O O Ta O O O Ta Ta O O Sc O Sc O O Ta Ta O Ta O O O", "tags": "11101100100001111100010011001010101110101001101101000000001100000111111121221212111222211121221111211111122112211222122221212222112211121122211211111111111111111111111111", "positions_angstrom": [[3.714, 3.667, 14.04], [2.016, 5.178, 9.481], [2.087, 0.601, 9.286], [2.556, 7.418, 8.471], [1.042, 2.152, 11.681], [8.645, 1.587, 13.423], [2.048, 0.667, 7.644], [3.734, 3.728, 5.71], [1.603, 9.583, 9.587], [0.396, 8.59, 7.426], [4.088, 7.032, 8.121], [5.14, 9.681, 6.592], [4.251, 5.845, 7.033], [9.688, 8.099, 13.152], [5.106, 10.49, 11.728], [7.684, 3.702, 12.246], [0.342, 7.271, 9.76], [8.698, 5.9, 11.373], [7.866, 5.01, 7.321], [4.957, 4.532, 6.395], [5.914, 10.472, 7.793], [8.218, 0.002, 9.01], [1.022, 4.642, 8.284], [4.654, 8.32, 7.331], [6.165, 1.555, 9.911], [6.31, 8.92, 9.932], [7.579, 8.41, 7.622], [7.849, 2.363, 8.061], [8.775, 2.514, 12.087], [9.134, 9.117, 5.55], [10.253, 3.125, 11.98], [1.551, 3.405, 7.372], [7.214, 4.272, 9.699], [1.189, 8.236, 8.774], [7.058, 8.846, 12.449], [0.655, 5.759, 10.302], [4.673, 7.851, 11.707], [7.139, 3.821, 8.141], [3.777, 5.239, 11.826], [9.204, 5.132, 5.178], [3.644, 3.713, 12.418], [6.347, 9.361, 5.516], [3.873, 10.435, 5.918], [2.225, 3.194, 11.92], [5.773, 9.033, 11.466], [7.524, 7.031, 5.435], [6.195, 5.781, 11.58], [1.113, 1.612, 10.124], [2.306, 0.413, 6.06], [3.585, 0.964, 9.829], [7.704, 5.474, 5.773], [7.001, 9.549, 8.616], [0.225, 5.644, 5.566], [2.143, 3.384, 5.83], [7.676, 8.526, 5.997], [5.615, 3.677, 7.612], [6.231, 4.824, 5.366], [2.024, 1.841, 5.327], [4.734, 6.477, 9.502], [8.602, 1.74, 10.713], [0.423, 7.21, 5.11], [0.58, 5.734, 7.16], [1.295, 9.807, 5.395], [1.266, 4.502, 5.001], [0.193, 8.676, 5.835], [4.758, 6.325, 11.127], [7.443, 4.908, 11.155], [7.706, 1.472, 9.424], [10.264, 4.652, 9.385], [3.41, 3.79, 15.645], [4.684, 2.648, 11.724], [4.841, 1.313, 10.806], [9.209, 6.878, 22.164], [4.246, 3.005, 19.445], [7.46, 9.63, 23.937], [5.712, 8.342, 23.558], [2.407, 7.881, 18.318], [2.214, 4.358, 21.974], [4.064, 8.226, 20.324], [3.963, 1.948, 23.996], [2.314, 5.377, 18.343], [5.767, 5.532, 18.189], [5.515, 8.081, 18.141], [9.216, 3.099, 23.562], [0.461, 0.514, 22.463], [5.717, 4.35, 21.977], [0.465, 1.948, 23.991], [3.934, 0.294, 20.237], [0.33, 0.163, 20.309], [8.97, 10.12, 18.369], [9.21, 8.342, 23.556], [9.222, 9.031, 20.051], [3.957, 9.632, 23.932], [7.461, 7.19, 23.984], [2.031, 2.484, 18.354], [6.177, 1.969, 14.652], [3.966, 5.351, 20.385], [0.966, 0.974, 12.763], [7.461, 5.759, 22.458], [7.586, 1.299, 18.66], [7.478, 0.226, 20.353], [0.382, 5.472, 20.238], [5.562, 9.397, 19.832], [2.21, 10.421, 18.366], [2.395, 9.176, 19.983], [3.958, 7.192, 23.984], [3.961, 4.387, 23.93], [2.351, 4.01, 19.812], [0.488, 1.259, 18.649], [0.457, 9.633, 23.928], [3.96, 5.761, 22.458], [7.198, 7.003, 18.353], [7.615, 5.524, 20.07], [7.465, 1.946, 23.999], [3.962, 0.514, 22.47], [0.463, 4.389, 23.925], [3.956, 6.557, 17.586], [5.715, 9.6, 21.979], [2.212, 6.88, 22.16], [5.716, 3.096, 23.564], [2.214, 1.628, 22.176], [9.26, 7.547, 18.518], [5.711, 6.874, 22.168], [0.585, 8.127, 20.088], [2.209, 9.604, 21.974], [9.214, 4.353, 21.974], [2.214, 3.1, 23.56], [5.714, 1.625, 22.182], [3.754, 1.392, 18.186], [0.694, 5.85, 11.908], [9.212, 1.629, 22.178], [7.463, 0.511, 22.471], [0.506, 7.851, 16.691], [7.305, 8.223, 19.979], [10.114, 2.277, 15.439], [2.21, 8.344, 23.553], [10.28, 5.352, 14.59], [5.715, 4.379, 19.853], [0.46, 5.763, 22.452], [7.466, 4.386, 23.932], [9.205, 9.604, 21.977], [9.353, 4.027, 19.72], [0.706, 6.679, 18.583], [0.462, 7.193, 23.98], [0.478, 2.938, 20.156], [3.795, 10.48, 16.516], [9.329, 2.374, 18.329], [7.606, 1.095, 16.559], [9.125, 9.646, 15.022], [7.866, 6.579, 13.993], [7.924, 2.28, 15.114], [5.716, 0.522, 18.256], [10.079, 4.906, 17.766], [8.276, 3.977, 15.768], [7.743, 8.436, 14.162], [9.633, 6.308, 13.002], [4.049, 2.549, 16.512], [6.289, 9.33, 14.944], [0.26, 0.446, 14.485], [7.289, 3.019, 19.633], [5.654, 0.426, 15.839], [3.456, 7.806, 16.076], [3.981, 5.186, 16.189], [9.508, 8.977, 16.81], [2.341, 9.227, 16.478], [0.328, 0.025, 16.792], [10.356, 4.105, 15.971], [7.924, 7.89, 16.471], [1.73, 9.65, 14.811], [1.738, 3.856, 15.857]]}, "structure_after_r2SCAN": {"cell_angstrom": [10.5, 10.5, 29.0], "elements": "O O Si O Si O O O O O Si Si O O O O O O O Si O O Si O O O O O Si O O O O Si O Si O Si O O Si O O O Si O O O Si O Si Si Si Si Si O O O O O O O O O Si Si Si Si O Si O Si O O O Hf O O O O O O O Hf Hf O O O O O Hf Hf O O O O O O Hf Hf O O Hf O Hf O O Hf Hf O Hf Hf O O Hf O Hf O O Hf O O O O O O Hf O Hf O O Hf O O O Hf O Hf Hf O O Hf Hf O O O O O O O Ta O O O Ta Ta O O Sc O Sc O O Ta Ta O Ta O O O", "tags": "11101100100001111100010011001010101110101001101101000000001100000111111121221212111222211121221111211111122112211222122221212222112211121122211211111111111111111111111111", "positions_angstrom": [[3.76, 3.638, 13.901], [2.036, 5.194, 9.45], [2.105, 0.589, 9.266], [2.556, 7.418, 8.471], [1.123, 2.227, 11.554], [8.769, 1.569, 13.28], [2.048, 0.667, 7.644], [3.734, 3.728, 5.71], [1.599, 9.584, 9.592], [0.396, 8.59, 7.426], [4.088, 7.032, 8.121], [5.14, 9.681, 6.592], [4.251, 5.845, 7.033], [9.759, 8.149, 13.069], [5.134, 10.512, 11.748], [7.786, 3.736, 12.224], [0.333, 7.274, 9.748], [8.783, 5.909, 11.296], [7.866, 5.01, 7.321], [4.957, 4.532, 6.395], [5.914, 10.472, 7.793], [8.237, -0.02, 9.004], [1.022, 4.642, 8.284], [4.654, 8.32, 7.331], [6.209, 1.51, 9.908], [6.299, 8.933, 9.924], [7.579, 8.41, 7.622], [7.849, 2.363, 8.061], [8.867, 2.546, 11.983], [9.134, 9.117, 5.55], [10.332, 3.176, 11.904], [1.551, 3.405, 7.372], [7.216, 4.275, 9.698], [1.189, 8.236, 8.774], [7.122, 8.872, 12.389], [0.683, 5.767, 10.274], [4.717, 7.876, 11.724], [7.139, 3.821, 8.141], [3.856, 5.281, 11.777], [9.204, 5.132, 5.178], [3.7, 3.747, 12.291], [6.347, 9.361, 5.516], [3.873, 10.435, 5.918], [2.284, 3.293, 11.736], [5.8, 9.061, 11.462], [7.524, 7.031, 5.435], [6.277, 5.837, 11.56], [1.136, 1.659, 10.02], [2.306, 0.413, 6.06], [3.606, 0.926, 9.826], [7.704, 5.474, 5.773], [7.001, 9.549, 8.616], [0.225, 5.644, 5.566], [2.143, 3.384, 5.83], [7.676, 8.526, 5.997], [5.615, 3.677, 7.612], [6.231, 4.824, 5.366], [2.024, 1.841, 5.327], [4.783, 6.519, 9.49], [8.687, 1.8, 10.609], [0.423, 7.21, 5.11], [0.58, 5.734, 7.16], [1.295, 9.807, 5.395], [1.266, 4.502, 5.001], [0.193, 8.676, 5.835], [4.833, 6.372, 11.107], [7.504, 4.941, 11.124], [7.733, 1.453, 9.39], [10.284, 4.642, 9.392], [3.549, 3.828, 15.496], [4.733, 2.671, 11.631], [4.869, 1.3, 10.777], [9.419, 6.927, 21.927], [4.452, 3.067, 19.223], [7.67, 9.68, 23.7], [5.922, 8.391, 23.321], [2.628, 7.928, 18.098], [2.424, 4.407, 21.737], [4.288, 8.283, 20.089], [4.173, 1.997, 23.759], [2.51, 5.435, 18.12], [5.976, 5.584, 17.958], [5.734, 8.136, 17.905], [9.426, 3.148, 23.325], [0.671, 0.563, 22.226], [5.927, 4.399, 21.74], [0.675, 1.997, 23.754], [4.13, 0.342, 20.011], [0.508, 0.224, 20.075], [9.137, 10.186, 18.135], [9.42, 8.392, 23.319], [9.42, 9.096, 19.821], [4.167, 9.681, 23.695], [7.671, 7.239, 23.747], [2.24, 2.531, 18.171], [6.312, 2.137, 14.446], [4.172, 5.417, 20.148], [1.135, 1.05, 12.633], [7.671, 5.808, 22.221], [7.772, 1.369, 18.425], [7.691, 0.288, 20.12], [0.602, 5.531, 20.029], [5.786, 9.446, 19.59], [2.395, 10.467, 18.147], [2.613, 9.218, 19.751], [4.168, 7.241, 23.747], [4.171, 4.436, 23.692], [2.554, 4.076, 19.585], [0.687, 1.324, 18.428], [0.667, 9.682, 23.691], [4.17, 5.81, 22.221], [7.4, 7.048, 18.129], [7.808, 5.585, 19.868], [7.675, 1.995, 23.762], [4.172, 0.563, 22.233], [0.673, 4.438, 23.688], [4.161, 6.614, 17.347], [5.925, 9.65, 21.742], [2.422, 6.93, 21.923], [5.926, 3.145, 23.327], [2.424, 1.677, 21.938], [9.46, 7.621, 18.294], [5.921, 6.923, 21.93], [0.79, 8.191, 19.862], [2.419, 9.653, 21.737], [9.424, 4.402, 21.737], [2.424, 3.149, 23.323], [5.924, 1.674, 21.945], [3.942, 1.432, 17.998], [0.783, 5.87, 11.873], [9.422, 1.678, 21.941], [7.673, 0.56, 22.234], [0.715, 7.925, 16.498], [7.51, 8.276, 19.755], [10.245, 2.357, 15.222], [2.42, 8.393, 23.316], [10.448, 5.438, 14.497], [5.914, 4.437, 19.621], [0.67, 5.812, 22.215], [7.676, 4.436, 23.695], [9.415, 9.653, 21.74], [9.55, 4.086, 19.501], [0.91, 6.747, 18.376], [0.672, 7.242, 23.743], [0.67, 2.997, 19.928], [3.952, 10.557, 16.288], [9.53, 2.436, 18.099], [7.747, 1.215, 16.339], [9.25, 9.731, 14.877], [7.952, 6.596, 13.874], [8.057, 2.404, 14.913], [5.905, 0.572, 18.041], [10.243, 4.989, 17.614], [8.436, 4.07, 15.643], [7.862, 8.465, 14.081], [9.714, 6.353, 12.921], [4.239, 2.599, 16.337], [6.441, 9.438, 14.852], [0.384, 0.507, 14.31], [7.482, 3.083, 19.392], [5.784, 0.577, 15.614], [3.653, 7.856, 15.841], [4.173, 5.225, 15.976], [9.704, 9.037, 16.618], [2.534, 9.273, 16.241], [0.514, 0.094, 16.582], [10.503, 4.156, 15.827], [8.126, 7.915, 16.246], [1.872, 9.685, 14.602], [1.892, 3.9, 15.763]]}, "run_times": ["melt and quench of 2 cells with the learned potential PET-MAD, 64 runs (170 atoms): 2,195 to 5,505 s each on 4 vCPUs (AMD EPYC, Intel Xeon).", "r²SCAN relaxation, 126 runs (170 atoms): 146 to 971 s each on 16 vCPUs (AMD EPYC, Intel Xeon).", "HSE06 single point, 4 runs (170 atoms): 446 to 531 s each on 16 vCPUs (AMD EPYC)."]}